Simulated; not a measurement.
{"material": "amorphous Si₃₈B₃₇H₂₅ at 2.259 g/cm³", "family": "covalent amorphous films", "design": {"base": "Si", "second": "H", "second_percent": 25, "third": "B", "third_percent": 37, "fourth": null, "fourth_percent": 0, "packing": 103}, "nominal_atomic_percent": {"B": 37.0, "H": 25.0, "Si": 38.0}, "method": "One cell of this glass, which learned potentials quenched from the melt and DFT then relaxed. One cell's values scatter about the glass's. Springs hindered gas molecules from forming while it was hot, and where there is Si they also hinder any O from bonding to C or H. The density is an input. So fast a quench leaves far more dangling bonds than a real film has, and the composition may really crystallise or unmix. VASP then calculated the cells in r²SCAN+rVV10 at one k-point, without spin. A cell counts as relaxed if no force is over 0.15 eV/Å. A learned potential proposes how the ions follow a strain or a field, and directions in which it slides are pinned. That can leave one cell's modulus a fifth too high. The moduli are Voigt's averages, an upper bound. Neighbours are counted within 0.4 Å of the sum of their covalent radii but not across four-membered rings, and their means are over the atoms other than hydrogen. The mean bond length averages each kind of bond's median, and leaves out bonds to hydrogen. The formation energy is from the elements' crystals and molecules, whose runs had their own cutoff and k-meshes, with no correction. The electrons' responses are plain r²SCAN's. The spectrum is of independent electrons on a finer mesh, with the empty bands raised by HSE06's shift. The index is at 633 nm, from ε∞ in a finite field, with that spectrum's dispersion. A defect's absorption can pull a cell's index below √ε∞.", "check_against_measurements": {"summary": "Against measurements on deposited films, at their measured densities, this method's mean error, and its root-mean-square error in a change, were: Young's modulus 15% high and 31% (9 cases, and 4 with no value); index 31% high and 76% (10 cases, and 7 with no value); dielectric constant κ 4% low and 23% (13 cases, and 1 with no value). Over amorphous materials of all sorts, they were 1% high and 2% for 50 bond lengths, and 1% high and 13% for 53 coordination numbers. The index did no better than predicting no change. No formation energy or thermal conductivity was compared.", "properties": {"Young's modulus": {"bar": "missed, with an error in a change of 31%, against a bar of 22% and 143% for predicting no change", "least_change_taken_as_resolved": "37%"}, "dielectric constant κ": {"bar": "missed, with an error in a change of 23%, against a bar of 15% and 40% for predicting no change", "least_change_taken_as_resolved": "27%"}, "mean bond length": {"bar": "missed, with an error in a change of 2.7% among films, against a bar of 2% and 22% for predicting no change", "least_change_taken_as_resolved": "4%"}, "mean coordination number": {"bar": "missed, with an error in a change of 13% (15% among films), against a bar of 10% and 69% for predicting no change", "least_change_taken_as_resolved": "17%"}}, "failed": {"refractive index": "an error in a change of 76%, against a bar of 3.5% and 18% for predicting no change"}}, "atoms_in_the_cell": {"B": 46, "H": 30, "Si": 47}, "density_g_per_cm3": 2.259, "youngs_modulus_gpa": 135.578, "mean_coordination": 5.0, "mean_bond_length_angstrom": 2.0, "formation_energy_ev_per_atom": 0.153, "pressure_gpa": 6.123, "static_dielectric_constant": 14.36, "refractive_index": 3.438, "bulk_modulus_gpa": 88.735, "shear_modulus_gpa": 54.434, "electronic_dielectric_constant": 11.764, "hse06_gap_between_levels_at_gamma_ev": 1.027, "failures": [], "structure_from_the_learned_potential": {"cubic_cell_side_angstrom": 11.074, "positions_angstrom": {"B": [[6.086, 3.922, 8.937], [3.428, 4.944, 9.037], [1.329, 8.622, 5.148], [2.14, 8.617, 0.955], [9.629, 4.577, 4.216], [1.182, 4.217, 3.171], [4.156, 8.832, 6.093], [10.762, 5.053, 5.481], [3.804, 4.656, 7.293], [10.54, 4.031, 2.821], [1.84, 10.294, 5.283], [2.669, 9.469, 8.445], [2.703, 7.65, 6.134], [0.359, 2.593, 3.251], [3.503, 3.37, 9.85], [2.895, 3.427, 8.196], [9.934, 3.498, 5.567], [2.965, 9.042, 4.865], [1.328, 4.839, 4.912], [11.032, 2.237, 5.025], [5.075, 5.272, 8.446], [3.949, 9.984, 7.408], [3.929, 2.111, 8.67], [5.512, 2.52, 8.1], [8.938, 1.892, 0.543], [5.388, 5.358, 0.567], [7.588, 0.971, 1.115], [3.752, 8.295, 7.69], [9.855, 2.867, 3.929], [5.119, 2.768, 9.787], [3.448, 10.412, 5.836], [4.887, 4.504, 10.102], [0.066, 5.369, 3.805], [0.901, 7.945, 6.697], [2.106, 10.596, 7.078], [1.086, 9.22, 7.856], [5.658, 5.591, 2.377], [2.108, 7.826, 8.004], [7.633, 2.709, 1.326], [4.161, 2.902, 7.069], [6.691, 6.564, 6.071], [5.486, 4.032, 7.25], [0.602, 9.664, 6.297], [4.329, 4.595, 1.926], [0.542, 3.605, 5.954], [6.54, 6.285, 7.703]], "H": [[2.141, 0.363, 2.232], [10.604, 10.133, 6.123], [4.837, 10.612, 7.883], [7.311, 3.725, 5.023], [0.109, 6.448, 3.349], [6.31, 1.615, 7.69], [8.589, 5.096, 4.029], [6.189, 0.843, 5.609], [7.227, 4.043, 9.172], [7.413, 5.659, 8.2], [6.681, 5.074, 2.797], [9.133, 3.27, 6.419], [0.548, 1.763, 2.433], [8.571, 1.288, 5.639], [3.539, 1.01, 8.834], [1.871, 0.631, 7.42], [10.972, 1.188, 5.554], [5.548, 2.119, 10.68], [1.552, 9.388, 1.643], [10.179, 0.29, 4.254], [6.767, 3.171, 0.661], [0.385, 7.929, 2.356], [8.994, 2.181, 3.524], [4.607, 3.435, 1.802], [4.925, 10.863, 3.684], [1.873, 8.944, 10.814], [4.016, 0.307, 5.49], [3.309, 8.881, 3.75], [0.247, 9.248, 8.777], [1.513, 0.052, 4.507]], "Si": [[7.47, 0.704, 4.865], [7.904, 10.643, 2.505], [6.86, 1.837, 2.905], [7.343, 0.765, 8.705], [8.116, 9.899, 7.469], [10.084, 10.361, 8.634], [9.059, 7.881, 4.146], [4.719, 1.231, 3.379], [7.666, 9.467, 5.17], [4.494, 4.788, 4.076], [9.662, 9.66, 10.859], [3.218, 1.238, 1.684], [4.04, 2.619, 5.063], [9.424, 3.831, 1.158], [2.589, 10.303, 10.252], [4.078, 8.607, 1.39], [1.067, 1.017, 10.669], [8.718, 7.008, 1.984], [10.324, 0.508, 0.955], [6.451, 0.182, 10.754], [5.276, 7.278, 11.034], [8.577, 6.947, 6.155], [7.405, 8.046, 8.688], [5.118, 7.339, 8.752], [8.961, 2.206, 9.632], [2.322, 2.87, 0.281], [3.003, 5.703, 5.658], [0.08, 8.569, 3.637], [8.568, 6.608, 10.133], [2.306, 4.781, 1.644], [1.491, 6.752, 0.509], [10.309, 7.471, 0.35], [7.054, 8.581, 1.906], [4.401, 10.708, 0.501], [7.435, 5.402, 0.854], [0.147, 5.125, 8.747], [10.643, 6.434, 6.922], [10.943, 1.435, 8.746], [5.78, 8.096, 5.215], [0.992, 3.217, 7.794], [9.43, 4.479, 9.973], [7.346, 9.149, 10.749], [1.842, 2.886, 4.584], [6.319, 4.685, 5.571], [2.011, 6.321, 9.368], [5.342, 7.509, 3.001], [10.178, 10.576, 3.02]]}}, "structure_relaxed_by_dft": {"cubic_cell_side_angstrom": 11.074, "positions_angstrom": {"B": [[6.121, 3.917, 9.043], [3.423, 4.885, 9.035], [1.316, 8.637, 5.13], [2.024, 8.71, 0.948], [9.606, 4.513, 4.247], [1.183, 4.203, 3.222], [4.136, 8.838, 6.033], [10.724, 5.026, 5.518], [3.784, 4.654, 7.311], [10.562, 3.974, 2.874], [1.822, 10.319, 5.292], [2.702, 9.455, 8.43], [2.697, 7.674, 6.107], [0.398, 2.557, 3.311], [3.506, 3.328, 9.854], [2.93, 3.384, 8.182], [9.921, 3.441, 5.61], [2.94, 9.081, 4.825], [1.306, 4.841, 4.955], [11.055, 2.201, 5.069], [5.041, 5.25, 8.504], [3.963, 9.981, 7.369], [3.998, 2.096, 8.646], [5.604, 2.553, 8.127], [8.94, 1.828, 0.51], [5.158, 5.418, 0.554], [7.522, 1.089, 1.136], [3.758, 8.27, 7.612], [9.877, 2.804, 3.97], [5.126, 2.746, 9.822], [3.446, 10.434, 5.811], [4.872, 4.471, 10.129], [0.03, 5.341, 3.845], [0.913, 7.941, 6.689], [2.134, 10.592, 7.085], [1.095, 9.227, 7.86], [5.552, 5.653, 2.365], [2.131, 7.821, 7.979], [7.726, 2.817, 1.331], [4.235, 2.929, 7.058], [6.726, 6.648, 6.087], [5.53, 4.115, 7.311], [0.592, 9.665, 6.309], [4.251, 4.614, 1.952], [0.529, 3.59, 5.996], [6.451, 5.739, 7.467]], "H": [[2.197, 0.336, 2.242], [10.576, 10.111, 6.124], [4.893, 10.567, 7.838], [7.35, 3.697, 5.234], [0.032, 6.405, 3.36], [6.385, 1.685, 7.611], [8.549, 4.999, 4.019], [6.216, 0.866, 5.63], [7.248, 4.065, 9.327], [7.486, 5.475, 8.012], [6.579, 5.098, 2.714], [9.125, 3.185, 6.469], [0.635, 1.727, 2.5], [8.624, 1.214, 5.678], [3.633, 0.977, 8.759], [1.888, 0.623, 7.453], [11.017, 1.148, 5.611], [5.558, 2.138, 10.747], [1.362, 9.479, 1.574], [10.312, 0.331, 4.219], [6.921, 3.408, 0.654], [0.381, 7.835, 2.378], [9.056, 2.083, 3.536], [4.603, 3.466, 1.83], [5.059, 10.937, 3.665], [1.745, 8.947, 10.782], [4.032, 0.301, 5.422], [3.271, 8.99, 3.69], [0.298, 9.173, 8.827], [1.478, 0.066, 4.507]], "Si": [[7.488, 0.751, 4.861], [7.954, 10.72, 2.607], [6.885, 1.973, 2.903], [7.327, 0.766, 8.685], [8.108, 9.843, 7.488], [10.149, 10.314, 8.569], [9.076, 7.906, 4.195], [4.756, 1.297, 3.363], [7.612, 9.485, 5.158], [4.473, 4.804, 4.125], [9.737, 9.665, 10.823], [3.259, 1.218, 1.677], [4.041, 2.622, 5.068], [9.583, 3.712, 1.165], [2.597, 10.259, 10.248], [3.984, 8.669, 1.353], [1.115, 1.01, 10.636], [8.722, 6.961, 2.083], [10.423, 0.511, 0.927], [6.436, 0.285, 10.751], [4.478, 7.118, 10.812], [8.632, 6.871, 6.148], [7.311, 8.112, 8.86], [5.188, 7.299, 8.599], [9.004, 2.149, 9.588], [2.334, 2.85, 0.297], [2.986, 5.726, 5.68], [0.075, 8.592, 3.595], [8.5, 6.481, 10.012], [2.244, 4.777, 1.666], [1.398, 6.807, 0.568], [10.187, 7.405, 0.318], [7.107, 8.642, 1.89], [4.415, 10.717, 0.451], [7.107, 5.92, 0.742], [0.255, 5.106, 8.821], [10.673, 6.426, 6.991], [10.99, 1.391, 8.724], [5.751, 8.115, 5.164], [1.03, 3.197, 7.81], [9.536, 4.418, 10.019], [7.449, 9.319, 10.793], [1.839, 2.893, 4.651], [6.359, 4.761, 5.525], [2.124, 6.381, 9.42], [5.32, 7.597, 2.922], [10.27, 10.625, 2.983]]}}, "run_times": ["melt and quenches on learned NEPs in LAMMPS, and an anneal on PET-MAD-S 1.6, 6 runs (119 to 123 atoms): 4,794 to 7,134 s each on 4 vCPUs (AMD EPYC, Intel Xeon).", "r²SCAN+rVV10 relaxation in VASP, 6 runs (119 to 123 atoms): 498 to 780 s each on 16 vCPUs (AMD EPYC, Intel Xeon).", "r²SCAN response to a field in VASP, 4 runs (119 to 123 atoms): 856 to 1,362 s each on 16 vCPUs (AMD EPYC).", "r²SCAN+rVV10 force constants in VASP, with no result: 360 s on 16 vCPUs (AMD EPYC).", "r²SCAN+rVV10 elastic constants in VASP, 5 runs (119 to 123 atoms): 629 to 1,129 s each on 16 vCPUs (AMD EPYC).", "HSE06 levels in VASP, 4 runs (119 to 123 atoms): 54 to 97 s each on 16 vCPUs (AMD EPYC, Intel Xeon).", "r²SCAN optical spectrum in VASP, 4 runs (119 to 123 atoms): 196 to 411 s each on 16 vCPUs (AMD EPYC, Intel Xeon).", "r²SCAN+rVV10 force constants in VASP, 3 runs (119 to 123 atoms): 331 to 558 s each on 16 vCPUs (AMD EPYC, Intel Xeon).", "r²SCAN+rVV10 elastic constants in VASP, with no result: 337 s on 16 vCPUs (AMD EPYC)."]}